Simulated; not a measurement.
{"formula": "Ag2HgSnSe3S", "space_group": "Cm", "property": "lattice thermal conductivity", "of": {"temperature_K": 300}, "method": {"name": "harmonic phonons by finite displacements in r²SCAN+rVV10", "program": "Our DFT code for the forces and phonopy 4.13 for the interpolation, with our own scripts for the force constants and sums", "known_error": "In our tests of r²SCAN, 11 of 136 crystals with a measured structure had an imaginary mode, and in 7 crystals whose lowest mode was at 20i to 73i cm⁻¹, VASP's lay within 9 cm⁻¹ of it."}, "notes": ["Wavevectors q are in the reciprocal axes of the conventional cell.", "The values leave out spin–orbit coupling.", "The remaining notes are on the crystal's structure and ground state.", "The ground state's two gaps alone don't show whether spin–orbit coupling has inverted the bands.", "r²SCAN+rVV10 puts Cu's and Ag's filled d levels too high, so such a compound's gap is typically 0.6 to 1.1 eV too narrow, and can close."], "caution": "Some of these results are doubtful; see the notes after them.", "structure": {"cell": {"a": 8.322, "b": 8.426, "c": 7.347, "beta": 124.2}, "sites": [["Ag", "4b", 0, 0.2289, 0], ["Hg", "2a", 0.5324, 0, 0.4838], ["Sn", "2a", 1.0208, 0, 0.4839], ["Se", "2a", 0.6487, 0, 0.2159], ["Se", "4b", 0.1242, 0.2418, 0.7356], ["S", "2a", 0.146, 0, 0.2554]], "relaxed_in": "r²SCAN+rVV10", "starting_structure": "a calculated one from the Open Quantum Materials Database"}, "values": {"conductivity_W_per_m_K": null}, "ground_state": {"method": "r²SCAN+rVV10", "program": "our DFT code", "energy_above_hull_meV_per_atom": 24, "magnetic_order": "none"}, "notes_on_the_results": {"notes": ["No conductivity was calculated, since the Boltzmann equation needs every phonon to be real.", "With so small a gap the electrons are smeared by 0.15 eV, as a metal's are, which can put some of them across it.", "There are imaginary modes at 1 of the 6 wavevectors that were calculated. The lowest calculated mode is 11i cm⁻¹ at q = (0, 0, 1/2). It has 74% of its kinetic energy on Ag and 23% on Se. Ag moves furthest. So the crystal would probably distort at 0 K, unless zero-point motion prevents it. Heat can make such a structure stable, which harmonic phonons can't show."]}, "run_times": {"this_property": ["Our DFT code, r²SCAN+rVV10 single point, 175 runs: from 25 s (8 atoms, 480 k-points) to 3.0 min (16 atoms, 480 k-points) on 16 vCPUs (AMD EPYC), summing to 4.2 h.", "phonopy, phonon spectrum and thermal properties from given force constants (8 atoms): 1 s on 4 vCPUs (Intel Xeon).", "phonopy, phonon density of states from given force constants (8 atoms): 1 s on 4 vCPUs (Intel Xeon).", "Together these used 67 vCPU-hours."]}}